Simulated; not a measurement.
{"formula": "C3H10N2O5", "space_group": "Pna2_1", "property": "refractive index and optical absorption", "method": {"name": "r²SCAN+rVV10 by independent particles, moved to HSE06's gap, without excitons, local fields, phonons or spin–orbit coupling", "program": "dft", "known_error": "In our tests on three crystals of molecules or rare-gas atoms the refractive index was 6 to 9% too high, partly because their relaxed cells are denser than the measured ones."}, "notes": ["Local fields, which are strong in a molecule or a molecular ion, would lower the index most along its bonds, and can halve the birefringence, though they hardly changed a carbonate's.", "The onsets rest on HSE06's gap, which is too narrow in such crystals, and leave out excitons, which lower a real edge and so take back much of that error, or reverse it. In our two tests, that gap lay 0.3 and 0.4 eV above the measured edge of absorption.", "The remaining notes are on the crystal's structure and ground state.", "In a crystal of molecules, the gap in r²SCAN+rVV10 was typically 35 to 45% narrower than by G₀W₀ in our tests."], "structure": {"cell": {"a": 8, "b": 7.337, "c": 10.67}, "sites": [["C", "4a", 0.0089, 0.0511, 0], ["C", "4a", 0.136, 0.1603, 0.079], ["C", "4a", 0.2064, 0.5405, 0.5854], ["H", "4a", 0.0489, 0.6204, 0.9461], ["H", "4a", 0.0371, 0.6078, 0.2093], ["H", "4a", 0.0494, 0.0986, 0.2451], ["H", "4a", 0.1441, 0.809, 0.8903], ["H", "4a", 0.1619, 0.5984, 0.3364], ["H", "4a", 0.1667, 0.285, 0.0284], ["H", "4a", 0.1733, 0.6078, 0.8193], ["H", "4a", 0.1879, 0.7679, 0.2326], ["H", "4a", 0.2407, 0.1406, 0.4618], ["H", "4a", 0.2449, 0.5598, 0.1933], ["O", "4a", 0.0292, 0.0489, 0.8833], ["O", "4a", 0.0763, 0.209, 0.198], ["O", "4a", 0.0987, 0.0382, 0.5605], ["O", "4a", 0.1211, 0.5215, 0.4877], ["O", "4a", 0.1771, 0.4617, 0.6881], ["N", "4a", 0.1566, 0.6718, 0.905], ["N", "4a", 0.1569, 0.6327, 0.2421]], "relaxed_in": "r²SCAN+rVV10", "starting_structure": "a measured one from the Crystallography Open Database"}, "values": {"refractive_index_at_long_wavelengths": 1.58, "electronic_permittivity": 2.49, "refractive_index_at_589_nm": 1.59, "refractive_index_at_589_nm_by_polarisation": {"along a": 1.58, "along b": 1.52, "along c": 1.67}, "birefringence_at_long_wavelengths": 0.136, "birefringence_at_589_nm": 0.143, "abbe_number": 60, "onset_of_direct_absorption_at_1_per_μm_eV": 5.89, "onset_above_band_gap_eV": 0.07, "onset_of_direct_absorption_at_10_per_μm_eV": 6.17, "direct_absorption_at_589_nm_per_μm": 0, "efficiency_of_an_ideal_solar_cell_0.5_μm_thick_by_direct_absorption_percent": 0.0}, "ground_state": {"method": "r²SCAN+rVV10", "program": "dft", "energy_above_hull_meV_per_atom": 71, "magnetic_order": "none"}, "notes_on_the_results": {"notes": ["Every transition is moved up by 1.31 eV, which makes the least direct gap 5.83 eV, as in HSE06. That is also its band gap, to within 0.02 eV.", "The transition across r²SCAN+rVV10's least direct gap, at Γ, is weak: its Kane energy 2|p|²/m is 0.07 eV, as a mean over polarisations (0.22 along a, 0.00 along b and 0.00 along c). That is summed over the 2 transitions within about 0.03 eV of the lowest. The first transition at that point whose mean Kane energy is 1 eV or more lies 1.71 eV higher.", "The polarisations' onsets lie close together: their spread, from where one reaches 1 per μm to where all do, is 0.08 eV.", "Up to 13 eV, the mean ε₂, smoothed by 0.1 eV, has 5 peaks, of which the lowest in energy and the most prominent are 0.52 at 6.2 eV, 2.2 at 7.8 eV, 3.0 at 8.8 eV and 1.6 at 10.5 eV.", "The remaining notes are on the crystal's structure and ground state.", "Its volume ends 6% smaller than in the measured structure from which it began. The calculation leaves out thermal and zero-point expansion."]}, "run_times": {"this_property": ["HSE06 single point with band energies (80 atoms, 8 k-points, bands at 5 k-points): 86 s on 16 vCPUs (Intel Xeon).", "r²SCAN+rVV10 single point with independent-particle optics (80 atoms, 36 k-points, 18-point k-mesh for the optics, 293 bands, k·p interpolation between the k-points): 2.6 min on 16 vCPUs (Intel Xeon).", "r²SCAN+rVV10 single point with independent-particle optics (80 atoms, 36 k-points, 1 k-point for the optics, 119 empty bands): 99 s on 16 vCPUs (Intel Xeon).", "Together these used 91 vCPU-minutes."]}}